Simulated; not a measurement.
{"formula": "Tl2TiI2Cl4", "space_group": "I4/mmm", "property": "band gap", "method": {"name": "HSE06, without phonons or spin–orbit coupling, but for the values that name the coupling", "program": "dft", "known_error": "We have no test on such crystals, and in our tests on other compounds of early transition metals HSE06 was usually wider than the measured gap, mostly an edge of absorption, by 0.4 to 1.0 eV."}, "notes": ["The change that spin–orbit coupling makes to the gap is from HSE06 made self-consistent with it.", "In our tests on five halides of Tl or Pb, HSE06's gap with the coupling was 0.4 to 1.0 eV narrower than the measured one.", "Coordinates of k are in the reciprocal axes of the conventional cell."], "values": {"band_gap_eV": 1.94, "gap_type": "indirect", "valence_top_at": "zone-boundary point k = (0.5, 0.5, 0)", "conduction_bottom_at": "Γ", "least_direct_gap_eV": 2.08, "least_direct_gap_at": "zone-boundary point k = (0.5, 0.5, 0)", "band_gap_with_spin_orbit_eV": 1.89, "least_direct_gap_with_spin_orbit_eV": 2.04}, "structure": {"cell": {"a": 7.063, "c": 10.739}, "sites": [["Tl", "4d", 0, 0.5, 0.25], ["Ti", "2a", 0, 0, 0], ["I", "4e", 0, 0, 0.2598], ["Cl", "8h", 0.2322, 0.2322, 0]], "relaxed_in": "r²SCAN+rVV10", "starting_structure": "a calculated one from the Alexandria database"}, "ground_state": {"method": "r²SCAN+rVV10", "program": "dft", "energy_above_hull_meV_per_atom": 15, "band_gap_eV": 1.22, "band_gap_with_spin_orbit_eV": 1.19, "magnetic_order": "none"}, "run_times": {"this_property": ["HSE06 single point with band energies (9 atoms, 75 k-points, bands at 4 k-points): 12 s on 16 vCPUs (AMD EPYC).", "HSE06 single point (9 atoms, 16 k-points): 5 s on 16 vCPUs (AMD EPYC).", "HSE06+SOC single point (9 atoms, 16 k-points): 32 s on 16 vCPUs (Intel Xeon).", "Together these used 13 vCPU-minutes."]}}